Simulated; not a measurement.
{"material": "amorphous SiO₂/largely crystalline HfO₂ with an oxide layer of U", "family": "dipole layers between amorphous silica and largely crystalline hafnia", "design": {"dopant": "U", "codopant": null, "share": 50}, "added_cations_1e14_per_cm2": {"U": 7.26}, "method": "Learned potentials made this structure. NEP89 quenched the two films, and PET-MAD relaxed them, and then, with every mass set to 25 u, melted the middle of the stack at 5000 K, held it at 3200 K for 4.5 ps, cooled it to 1400 K in 9 ps and then to 100 K, and relaxed it. r²SCAN at 500 eV (PAW, Γ point, dipole correction) then relaxed it for up to 12 steps, towards 0.12 eV/Å. Atoms tagged 0 stayed where the potentials put them, and those tagged 2 moved as one body. The undoped stacks' and crystalline oxides' values were calculated beforehand in the DFT code, with the same PAW files. A threshold shift is the vacuum step of a blank, which is the same stack with a layer of HfO₂, less this stack's.", "check_against_measurements": "This method missed its check: for six elements, differences between mean shifts were 0.32 V off, where 0.25 was allowed and predicting no change gives 0.44. That supports a large change's direction, and not its size. The other quantities are unchecked. No measured shift was compared for U.", "limits": "There is no silicon channel, gate metal or fixed charge, and the layer was put at the interface by hand. The potentials have no explicit long-range electrostatics. PET-MAD's energies favour large dipoles more than r²SCAN's do, so it probably exaggerates differences between layers. The slab's free faces can set its gap. The melt's height is fixed by an assumed volume for each oxide, which the added thickness mostly repeats.", "note": "This is one small glass. Its step scatters from glass to glass by 0.6 to 1.2 V, depending on the layer, so only the mean of many is a prediction. A state's shares are as the DFT code divides it among the atoms, and another division would give other shares.", "zero_of_the_shifts": "The blank only adds HfO₂ to HfO₂, which should shift nothing, yet its vacuum step lies 0.26 ± 0.05 V from that of the stack with no layer, for an unknown cause. So the zero of these shifts is unsure by about that much, and those from the blank were mostly more negative than the measured ones.", "threshold_shift_of_all_cells_V": {"mean": -0.264, "standard_error": 0.067, "cells": 119, "mean_from_the_stack_with_no_layer": -0.005}, "r2SCAN": {"vacuum_step_hafnia_less_silica_eV": 0.25, "slab_gap_eV": 0.889, "highest_filled_state_shares": {"O": 0.92, "Si": 0.0, "Hf": 0.05, "U": 0.02}, "lowest_empty_state_shares": {"O": 0.08, "Si": 0.0, "Hf": 0.0, "U": 0.91}, "threshold_shift_V": -2.155, "largest_force_left_eV_per_angstrom": 0.117, "dopants": {"U": {"effective_coordination_number": 4.47, "oxygen_bond_angstrom": 1.987, "share_of_its_oxygens_on_Si": 0.31, "share_of_its_oxygens_on_Hf": 0.39}}, "Si_O_Si_bridges": 40, "oxygens_on_one_Si": 15, "O_O_bonds": 0}, "structure_from_the_learned_potentials": {"cell_angstrom": [10.5, 10.5, 31.0], "elements": "O O O O O Si O Si O O O O Si O Si O Si O Si O O O O Si O Si Si Si O Si O O O Si O Si Si O Si Si O O Si O O Si O Si O O O O O O O Si Si O O O O Si O O O O O O Si O O Si O Hf O O O O Hf Hf O O Hf O O Hf O O Hf O Hf O O O O O Hf O Hf O O O O O O O Hf O O O Hf Hf Hf O O Hf O Hf Hf O O O Hf Hf Hf O O O O O O Hf Hf Hf O O Hf O O O O O O Hf O O O U U O O O O O O O U O O O U U O U U O O O O O U O O O O O", "tags": "00010111010101100110000000010110111000000010110111001100010111111011110112222121121122112121222212112222122121122112121222111122211211121111121211111111111111111111111111111111", "positions_angstrom": [[1.98, 3.914, 8.188], [7.871, 2.614, 8.306], [5.545, 5.747, 6.81], [4.946, 7.451, 10.378], [4.013, 0.08, 6.23], [1.4, 1.24, 12.393], [3.28, 4.058, 10.732], [3.821, 5.579, 17.738], [9.98, 6.447, 5.428], [6.048, 4.81, 11.84], [4.756, 4.007, 8.578], [3.192, 9.537, 15.959], [0.583, 4.335, 8.918], [6.794, 9.153, 10.483], [7.755, 8.271, 11.497], [0.914, 9.46, 9.167], [7.845, 2.907, 6.691], [1.385, 2.867, 12.281], [2.223, 10.234, 9.725], [8.814, 4.104, 6.17], [8.344, 1.584, 5.855], [6.611, 7.559, 8.487], [1.002, 4.284, 5.774], [5.262, 9.753, 6.846], [1.362, 9.98, 6.654], [8.335, 0.04, 6.378], [10.143, 5.045, 6.269], [8.952, 0.32, 11.831], [5.351, 8.254, 6.222], [7.786, 5.256, 14.539], [10.392, 0.69, 12.427], [2.798, 0.661, 8.481], [4.013, 1.671, 15.927], [7.314, 9.643, 14.002], [3.635, 2.411, 19.834], [9.176, 7.733, 6.067], [5.084, 4.227, 7.008], [10.095, 8.07, 7.363], [2.203, 3.553, 6.6], [0.196, 9.522, 7.719], [6.27, 3.27, 6.44], [4.989, 9.603, 8.433], [5.336, 4.697, 13.317], [9.394, 0.018, 7.633], [8.638, 1.394, 10.61], [3.458, 4.642, 9.298], [2.123, 1.965, 6.295], [3.34, 7.35, 10.348], [5.852, 9.804, 14.735], [5.561, 3.238, 14.068], [6.756, 10.362, 6.717], [8.835, 9.25, 5.449], [7.155, 8.341, 12.991], [3.052, 8.91, 10.095], [10.26, 2.956, 9.09], [2.582, 0.539, 6.882], [6.294, 7.138, 6.94], [1.294, 3.022, 15.866], [7.734, 7.048, 6.259], [4.375, 7.065, 17.348], [8.238, 4.061, 10.498], [7.65, 5.115, 11.601], [3.751, 4.906, 13.282], [3.147, 6.214, 9.101], [2.084, 0.656, 11.018], [10.331, 5.324, 7.871], [8.67, 6.735, 18.121], [0.827, 5.025, 10.316], [8.732, 2.725, 9.692], [4.334, 5.131, 19.223], [3.7, 4.014, 6.192], [5.756, 8.524, 9.454], [5.439, 10.154, 21.501], [1.908, 7.378, 24.044], [5.405, 0.695, 25.572], [0.157, 1.009, 23.745], [5.404, 3.502, 25.51], [0.19, 7.854, 19.794], [8.908, 2.128, 24.039], [3.736, 3.668, 21.416], [8.915, 2.394, 21.907], [1.905, 0.696, 25.567], [3.652, 9.023, 21.45], [2.177, 5.694, 18.014], [5.409, 8.756, 25.518], [5.409, 7.379, 24.048], [8.951, 10.237, 21.666], [1.991, 2.429, 21.895], [3.658, 10.044, 25.143], [1.8, 7.635, 21.866], [0.159, 10.046, 25.141], [9.278, 9.53, 17.709], [3.657, 1.01, 23.752], [8.908, 5.943, 25.569], [5.403, 5.942, 25.572], [7.162, 8.787, 23.567], [8.657, 7.816, 16.476], [0.157, 6.262, 23.75], [1.929, 1.167, 20.143], [8.431, 9.341, 15.1], [1.906, 5.942, 25.565], [3.657, 6.262, 23.749], [1.904, 3.503, 25.504], [7.157, 6.263, 23.756], [10.059, 4.592, 16.823], [3.651, 3.532, 23.554], [0.155, 4.792, 25.134], [5.426, 7.679, 21.989], [0.157, 8.783, 23.564], [6.617, 8.288, 16.862], [0.195, 3.898, 21.399], [3.654, 4.792, 25.136], [5.406, 2.128, 24.043], [8.907, 4.886, 21.669], [7.29, 10.464, 19.811], [7.159, 10.045, 25.148], [3.689, 7.492, 20.128], [1.906, 2.127, 24.036], [7.197, 9.095, 21.441], [1.911, 8.754, 25.513], [8.906, 3.504, 25.508], [0.152, 3.533, 23.551], [1.803, 6.503, 20.01], [5.503, 6.427, 20.33], [0.15, 9.059, 21.475], [8.944, 7.668, 21.837], [7.156, 3.536, 23.557], [7.158, 1.013, 23.758], [8.909, 8.755, 25.521], [0.353, 0.419, 15.955], [1.884, 0.878, 18.006], [7.156, 4.793, 25.14], [7.171, 3.807, 21.442], [8.946, 1.245, 20.221], [0.162, 10.45, 19.816], [8.912, 0.696, 25.569], [8.803, 6.402, 20.059], [2.132, 4.94, 21.275], [5.399, 2.363, 21.827], [0.202, 2.456, 20.028], [8.751, 6.402, 15.077], [3.666, 8.786, 23.562], [2.187, 0.878, 13.746], [8.909, 7.382, 24.049], [4.254, 4.518, 16.584], [7.235, 2.41, 19.987], [3.608, 10.412, 19.932], [9.249, 2.244, 16.109], [5.449, 1.049, 19.717], [2.228, 8.624, 18.299], [9.493, 2.494, 14.383], [7.698, 4.089, 15.687], [7.194, 1.612, 15.916], [7.92, 6.676, 11.134], [0.705, 5.253, 13.636], [9.075, 9.234, 11.382], [2.162, 1.166, 15.882], [7.788, 0.364, 12.978], [7.051, 7.739, 20.005], [7.138, 5.204, 19.938], [0.925, 5.458, 16.027], [0.597, 9.278, 17.925], [5.783, 2.729, 17.948], [1.917, 4.845, 12.22], [4.922, 8.926, 16.441], [6.2, 5.699, 14.311], [2.334, 6.284, 15.358], [8.324, 4.818, 13.051], [9.113, 1.892, 17.91], [5.338, 4.934, 21.706], [5.734, 3.018, 16.103], [5.289, 0.062, 18.025], [2.566, 6.8, 11.622], [1.875, 10.192, 21.651], [0.095, 5.337, 19.92], [0.24, 7.636, 16.544]]}, "structure_after_r2SCAN": {"cell_angstrom": [10.5, 10.5, 31.0], "elements": "O O O O O Si O Si O O O O Si O Si O Si O Si O O O O Si O Si Si Si O Si O O O Si O Si Si O Si Si O O Si O O Si O Si O O O O O O O Si Si O O O O Si O O O O O O Si O O Si O Hf O O O O Hf Hf O O Hf O O Hf O O Hf O Hf O O O O O Hf O Hf O O O O O O O Hf O O O Hf Hf Hf O O Hf O Hf Hf O O O Hf Hf Hf O O O O O O Hf Hf Hf O O Hf O O O O O O Hf O O O U U O O O O O O O U O O O U U O U U O O O O O U O O O O O", "tags": "00010111010101100110000000010110111000000010110111001100010111111011110112222121121122112121222212112222122121122112121222111122211211121111121211111111111111111111111111111111", "positions_angstrom": [[1.98, 3.914, 8.188], [7.871, 2.614, 8.306], [5.545, 5.747, 6.81], [4.996, 7.52, 10.416], [4.013, 0.08, 6.23], [1.489, 1.289, 12.362], [3.328, 4.02, 10.711], [4.363, 5.662, 17.725], [9.98, 6.447, 5.428], [6.175, 4.942, 11.747], [4.756, 4.007, 8.578], [3.546, 9.71, 16.009], [0.583, 4.335, 8.918], [6.86, 9.225, 10.431], [7.872, 8.376, 11.424], [0.914, 9.46, 9.167], [7.845, 2.907, 6.691], [1.403, 2.918, 12.221], [2.228, 10.232, 9.717], [8.814, 4.104, 6.17], [8.344, 1.584, 5.855], [6.611, 7.559, 8.487], [1.002, 4.284, 5.774], [5.262, 9.753, 6.846], [1.362, 9.98, 6.654], [8.335, 0.04, 6.378], [10.143, 5.045, 6.269], [9.049, 0.409, 11.808], [5.351, 8.254, 6.222], [7.967, 5.453, 14.424], [10.489, 0.733, 12.436], [2.798, 0.661, 8.481], [4.441, 1.793, 15.763], [7.529, 9.716, 13.957], [4.205, 2.668, 19.682], [9.176, 7.733, 6.067], [5.084, 4.227, 7.008], [10.095, 8.07, 7.363], [2.203, 3.553, 6.6], [0.196, 9.522, 7.719], [6.27, 3.27, 6.44], [4.989, 9.603, 8.433], [5.522, 4.736, 13.241], [9.394, 0.018, 7.633], [8.688, 1.49, 10.623], [3.461, 4.647, 9.287], [2.123, 1.965, 6.295], [3.4, 7.371, 10.357], [6.1, 9.832, 14.736], [5.875, 3.291, 13.926], [6.756, 10.362, 6.717], [8.835, 9.25, 5.449], [7.338, 8.42, 12.937], [3.044, 8.905, 10.084], [10.26, 2.956, 9.09], [2.582, 0.539, 6.882], [6.294, 7.138, 6.94], [1.704, 3.244, 15.799], [7.734, 7.048, 6.259], [4.974, 7.111, 17.315], [8.318, 4.179, 10.404], [7.766, 5.255, 11.502], [3.917, 4.854, 13.191], [3.216, 6.229, 9.111], [2.118, 0.695, 10.976], [10.331, 5.324, 7.871], [9.174, 6.955, 17.982], [0.917, 5.044, 10.289], [8.737, 2.784, 9.677], [4.85, 5.27, 19.242], [3.7, 4.014, 6.192], [5.798, 8.559, 9.455], [5.989, 10.521, 21.355], [2.48, 7.751, 23.868], [5.977, 1.068, 25.396], [0.729, 1.381, 23.57], [5.976, 3.875, 25.334], [0.632, 8.15, 19.65], [9.48, 2.501, 23.863], [4.297, 4.054, 21.21], [9.502, 2.751, 21.709], [2.477, 1.068, 25.391], [4.195, 9.324, 21.281], [2.726, 5.81, 17.95], [5.981, 9.128, 25.342], [5.981, 7.752, 23.873], [9.497, 10.594, 21.471], [2.558, 2.788, 21.697], [4.23, 10.417, 24.968], [2.356, 8.001, 21.659], [0.731, 10.419, 24.966], [9.762, 9.745, 17.539], [4.229, 1.382, 23.576], [9.48, 6.316, 25.393], [5.975, 6.314, 25.396], [7.734, 9.16, 23.391], [9.054, 8.015, 16.356], [0.729, 6.634, 23.574], [2.484, 1.472, 19.994], [8.748, 9.496, 14.953], [2.478, 6.315, 25.389], [4.229, 6.635, 23.573], [2.476, 3.875, 25.329], [7.729, 6.636, 23.581], [10.422, 4.828, 16.656], [4.223, 3.905, 23.379], [0.727, 5.164, 24.958], [5.994, 8.055, 21.805], [0.729, 9.155, 23.388], [7.061, 8.553, 16.899], [0.762, 4.212, 21.226], [4.225, 5.165, 24.96], [5.978, 2.501, 23.867], [9.469, 5.232, 21.499], [7.799, 10.784, 19.637], [7.731, 10.418, 24.972], [4.268, 7.764, 19.982], [2.478, 2.5, 23.86], [7.759, 9.417, 21.282], [2.483, 9.126, 25.337], [9.478, 3.877, 25.332], [0.724, 3.906, 23.375], [2.318, 6.849, 19.859], [6.062, 6.733, 20.204], [0.676, 9.405, 21.318], [9.494, 8.028, 21.69], [7.727, 3.909, 23.381], [7.73, 1.386, 23.582], [9.481, 9.127, 25.345], [0.742, 0.688, 15.862], [2.422, 1.068, 17.843], [7.728, 5.166, 24.965], [7.736, 4.142, 21.284], [9.503, 1.583, 20.029], [0.713, 10.72, 19.607], [9.484, 1.069, 25.393], [9.344, 6.705, 19.926], [2.674, 5.297, 21.136], [5.957, 2.717, 21.62], [0.776, 2.75, 19.843], [8.837, 6.662, 14.944], [4.238, 9.159, 23.386], [2.412, 0.989, 13.633], [9.481, 7.754, 23.874], [4.75, 4.572, 16.58], [7.788, 2.72, 19.834], [4.167, 10.689, 19.761], [9.723, 2.535, 15.992], [6.001, 1.369, 19.636], [2.664, 8.666, 18.264], [9.89, 2.75, 14.256], [8.027, 4.27, 15.565], [7.652, 1.778, 15.788], [8.034, 6.799, 11.001], [0.966, 5.33, 13.704], [9.176, 9.351, 11.28], [2.584, 1.318, 15.765], [7.874, 0.458, 12.92], [7.613, 8.05, 19.864], [7.669, 5.502, 19.772], [1.434, 5.609, 16.019], [1.066, 9.443, 17.797], [6.246, 2.794, 17.862], [2.04, 4.848, 12.212], [5.316, 9.139, 16.585], [6.351, 5.769, 14.224], [2.87, 6.362, 15.323], [8.493, 5.006, 12.933], [9.599, 2.167, 17.79], [5.919, 5.293, 21.615], [6.169, 3.092, 15.983], [5.785, 0.217, 17.868], [2.657, 6.797, 11.643], [2.418, 10.537, 21.48], [0.653, 5.649, 19.747], [0.678, 7.798, 16.388]]}, "run_times": ["melt and quench of 2 cells with the learned potential PET-MAD, 64 runs (176 atoms): 2,322 to 5,152 s each on 4 vCPUs (AMD EPYC, Intel Xeon).", "r²SCAN relaxation, 127 runs (176 atoms): 468 to 9,899 s each on 16 vCPUs (AMD EPYC, Intel Xeon).", "HSE06 single point, 4 runs (176 atoms): 691 to 1,403 s each on 16 vCPUs (AMD EPYC, Intel Xeon)."]}